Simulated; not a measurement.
{"material": "amorphous Zr₀.₇Al₀.₃O₁.₈₅ on monolayer WS₂", "family": "amorphous insulators on monolayer channels", "design": {"channel": "WS2", "host": "Zr", "guest": "Al", "share": 0.3, "nitrogen": 0}, "what": "one periodic stack of amorphous Zr₀.₇Al₀.₃O₁.₈₅ and monolayer WS₂, with two interfaces", "formula": "Al12W12Zr28H8O78S24", "method": "A stack is periodic, with one perfect trigonal prismatic sheet of 12 formula units between the two faces of a film of the insulator. The film was melted and quenched alone by the learned potential PET-MAD, with every mass set to 25 u, and four hydrogens on each face, which extra anions balance (two H₂O in an oxide). Restraints kept it within 21 Å, the anions apart, and each hydrogen on an anion near its face. That potential, with D3's dispersion, laid the sheet on the film and set the stack's height. Then r²SCAN+rVV10 relaxed its atoms for up to about eight steps at Γ, and r²SCAN at one other k-point lined up the sheet and the film's middle by the potentials at their atoms. The insulator's edges are medians over 6 cells of the glass alone, which PET-MAD quenched and r²SCAN relaxed. They are from PBE0 with 1/ε∞ of exact exchange, in one snapshot of PET-MAD's zero-point and 300 K vibrations. The sheet is cut from the 2H crystal, as r²SCAN+rVV10 relaxes that. Its edges are the free sheet's in HSE06, each moved as spin–orbit coupling moves r²SCAN's. The code is our DFT code, but for the crystal, the spin–orbit shifts and the glass's ε∞, which are VASP's.", "check_against_measurements": {"summary": "This method failed its check, against 20 barriers for holes by photoemission on MoS₂ and WS₂ of one or more layers. A change of insulator was 1.31 eV off (root mean square), where 0.5 was allowed and predicting no change gives 1.28. The values were 1.0 eV off, and the worst, one each of TiO₂ and ZnO, 2.5 eV. Three changes of channel on silica were 0.95 eV off, against 0.57. Six conduction edges by internal photoemission were from 0.4 eV too low to 1.4 eV too high. These figures are from before hydrogen was tethered to the anions in the melt. The channel's gap, which the barrier for electrons subtracts, is unchecked, as are the density, the permittivity and the bonds.", "properties": {}}, "caveats": ["The barriers rest on the dipoles of the film's faces, which the potential and the assumed amount of hydrogen set, and the standard errors leave that out. The potential feels no long-range field, and nothing keeps a film unpolarised. So a stack's barriers are for the film's middle, between faces whose own can differ by 2 eV. An insulator that is grown on a sheet may meet it quite differently, and its screening of the sheet's gap isn't included.", "A stack has a gap if r²SCAN gives it over 0.3 eV at its one k-point. The others are averaged in, and the mean is unsound if they are the majority.", "By our own rule, a cell is partly crystallised if its cations' strongest Bragg peak is over half a perfect crystal's. Glassy ones have 0.15 to 0.4 of it, and some lie between.", "The hybrid's gaps of these glasses can miss those of real films by about 2 eV either way. Silica's is 9.9 eV against a measured 8.9 (Afanas'ev and Stesmans, 2000).", "The quick quench leaves defects in some films, such as molecules of water, or silicon with under four anions."], "against_photoemission": "This very pair wasn't compared. In the check's ZrO₂ on monolayer WS₂, the barrier for holes is 0.57 eV below one group's measured value. This design may miss by another amount.", "this_stack": {"electron_barrier_ev": 2.688, "hole_barrier_ev": 1.253, "r2scan_gap_at_one_k_point_ev": 2.34}, "mean_of_all_stacks": {"electron_barrier_ev": 1.855, "hole_barrier_ev": 2.085, "percent_with_a_gap": 100.0}, "partly_crystallised": false, "strongest_bragg_peak_of_the_cations": 0.324, "closest_pair_across_without_hydrogen": {"atoms": "S–O", "angstrom": 3.08}, "hydrogens_on_no_anion": 0, "oxygens_with_two_or_more_hydrogens": 1, "quench_ps": 14.1, "structure_from_learned_potential": {"lattice_angstrom": [[10.97, 0.0, 0.0], [-5.485, 9.5, 0.0], [0.0, 0.0, 25.747]], "sites_fractional": [["W", 0.1558, 0.6675, 0.0544], ["S", 0.8225, 0.334, 0.9943], ["S", 0.8229, 0.3345, 0.1157], ["W", 0.3222, 0.0006, 0.0544], ["S", 0.989, 0.6673, 0.9938], ["S", 0.9901, 0.6685, 0.1153], ["W", 0.1547, 0.1668, 0.0547], ["S", 0.8224, 0.8344, 0.9939], ["S", 0.8232, 0.8346, 0.1154], ["W", 0.3224, 0.502, 0.0543], ["S", 0.9888, 0.1672, 0.9942], ["S", 0.9899, 0.1681, 0.1155], ["W", 0.4896, 0.8346, 0.0547], ["S", 0.1555, 0.5006, 0.9937], ["S", 0.1564, 0.5014, 0.1152], ["W", 0.4887, 0.3341, 0.055], ["S", 0.156, 0.0012, 0.9937], ["S", 0.1561, 0.0012, 0.115], ["W", 0.6564, 0.6689, 0.0549], ["S", 0.3209, 0.3332, 0.9946], ["S", 0.3218, 0.3357, 0.1146], ["W", 0.8226, 0.0009, 0.0549], ["S", 0.4901, 0.6682, 0.994], ["S", 0.4889, 0.6675, 0.1153], ["W", 0.6564, 0.1676, 0.0549], ["S", 0.3232, 0.8345, 0.9938], ["S", 0.3223, 0.8346, 0.115], ["W", 0.8241, 0.501, 0.055], ["S", 0.4896, 0.1683, 0.9942], ["S", 0.4884, 0.1674, 0.1149], ["W", 0.9891, 0.834, 0.0544], ["S", 0.6572, 0.5015, 0.9955], ["S", 0.6555, 0.5013, 0.1153], ["W", 0.989, 0.3341, 0.0548], ["S", 0.6563, 0.0012, 0.9942], ["S", 0.6558, 0.0008, 0.1156], ["O", 0.1503, 0.7502, 0.3921], ["Al", 0.6898, 0.0675, 0.7395], ["O", 0.0144, 0.3558, 0.6701], ["O", 0.3287, 0.7318, 0.6112], ["Zr", 0.2201, 0.4098, 0.3372], ["O", 0.8046, 0.1017, 0.6831], ["O", 0.0568, 0.5749, 0.487], ["Zr", 0.9866, 0.3411, 0.8152], ["O", 0.3708, 0.9983, 0.4208], ["Zr", 0.5876, 0.5538, 0.8204], ["O", 0.3328, 0.2133, 0.2158], ["O", 0.874, 0.9128, 0.4701], ["Al", 0.1101, 0.6736, 0.7662], ["O", 0.3119, 0.5043, 0.5886], ["O", 0.0798, 0.5344, 0.5833], ["Zr", 0.3569, 0.2495, 0.4029], ["O", 0.1433, 0.6567, 0.6993], ["O", 0.7141, 0.2467, 0.7266], ["Al", 0.4798, 0.672, 0.6026], ["O", 0.4565, 0.4596, 0.4193], ["O", 0.2748, 0.5391, 0.2763], ["O", 0.8494, 0.4922, 0.677], ["O", 0.3368, 0.0976, 0.7703], ["O", 0.5174, 0.1456, 0.5176], ["Zr", 0.3084, 0.0216, 0.5262], ["O", 0.829, 0.9403, 0.5609], ["Al", 0.6019, 0.8619, 0.8126], ["O", 0.1611, 0.0481, 0.3899], ["Zr", 0.8743, 0.2161, 0.3516], ["O", 0.7634, 0.3528, 0.4985], ["O", 0.8654, 0.2375, 0.577], ["O", 0.3435, 0.2629, 0.5928], ["O", 0.7702, 0.6342, 0.8556], ["O", 0.1185, 0.3456, 0.7597], ["O", 0.0363, 0.1283, 0.6304], ["O", 0.0425, 0.2567, 0.3096], ["O", 0.6226, 0.1083, 0.6105], ["O", 0.8596, 0.8015, 0.6734], ["O", 0.1382, 0.9222, 0.6945], ["O", 0.1501, 0.5661, 0.8062], ["O", 0.6228, 0.6806, 0.4585], ["Zr", 0.0481, 0.0988, 0.444], ["O", 0.6443, 0.0941, 0.3743], ["Zr", 0.5536, 0.4057, 0.6054], ["O", 0.7446, 0.905, 0.8531], ["O", 0.8229, 0.5774, 0.4118], ["Zr", 0.2974, 0.3547, 0.5262], ["O", 0.2983, 0.8383, 0.5162], ["Zr", 0.764, 0.4485, 0.7517], ["O", 0.7289, 0.1321, 0.2835], ["O", 0.6699, 0.8861, 0.7483], ["Al", 0.5579, 0.062, 0.3139], ["O", 0.3233, 0.6039, 0.3829], ["O", 0.4378, 0.8831, 0.3159], ["O", 0.5832, 0.3726, 0.7947], ["O", 0.8155, 0.6295, 0.5152], ["Al", 0.1443, 0.963, 0.7649], ["Zr", 0.9328, 0.0358, 0.8295], ["O", 0.6987, 0.0752, 0.4959], ["O", 0.5179, 0.4407, 0.528], ["O", 0.5833, 0.5953, 0.6274], ["Al", 0.6901, 0.1954, 0.5477], ["O", 0.0741, 0.2052, 0.5202], ["O", 0.2271, 0.8475, 0.7837], ["Zr", 0.64, 0.1846, 0.4423], ["Al", 0.4045, 0.9783, 0.7718], ["O", 0.0313, 0.4689, 0.3453], ["Zr", 0.0107, 0.1763, 0.7062], ["O", 0.5723, 0.8202, 0.6456], ["Zr", 0.4648, 0.936, 0.6378], ["O", 0.7204, 0.3704, 0.5924], ["Zr", 0.6714, 0.8759, 0.4932], ["O", 0.4912, 0.9869, 0.7126], ["O", 0.3104, 0.5292, 0.4875], ["O", 0.0103, 0.2178, 0.8668], ["O", 0.9713, 0.7056, 0.5931], ["O", 0.2918, 0.1911, 0.4807], ["O", 0.6525, 0.602, 0.7464], ["O", 0.1195, 0.9925, 0.5684], ["O", 0.5464, 0.987, 0.8067], ["O", 0.5347, 0.3389, 0.6816], ["Al", 0.4404, 0.612, 0.4356], ["O", 0.847, 0.3262, 0.4095], ["Zr", 0.9032, 0.5159, 0.5451], ["O", 0.4826, 0.6785, 0.8159], ["Zr", 0.4103, 0.2919, 0.742], ["Zr", 0.6718, 0.7492, 0.6928], ["Zr", 0.6504, 0.5119, 0.4595], ["O", 0.8558, 0.4102, 0.8111], ["O", 0.5142, 0.7571, 0.5424], ["Al", 0.1827, 0.914, 0.4177], ["O", 0.4958, 0.4587, 0.8966], ["Zr", 0.9767, 0.5441, 0.414], ["O", 0.1067, 0.9072, 0.4786], ["Zr", 0.9406, 0.8426, 0.5338], ["Al", 0.943, 0.1275, 0.5721], ["O", 0.2331, 0.2214, 0.6986], ["Zr", 0.8036, 0.2825, 0.6516], ["Zr", 0.2558, 0.6491, 0.5336], ["O", 0.3714, 0.4092, 0.7951], ["O", 0.9012, 0.0973, 0.3993], ["O", 0.3371, 0.0086, 0.6087], ["O", 0.3438, 0.3139, 0.324], ["Zr", 0.3695, 0.8145, 0.3854], ["Zr", 0.9795, 0.7131, 0.6707], ["O", 0.0732, 0.946, 0.8342], ["O", 0.4826, 0.1633, 0.3022], ["O", 0.0217, 0.0329, 0.7581], ["Al", 0.3862, 0.2289, 0.2781], ["O", 0.3546, 0.5748, 0.6996], ["O", 0.8595, 0.1451, 0.7806], ["O", 0.5614, 0.308, 0.4219], ["Zr", 0.3047, 0.5374, 0.7719], ["O", 0.4997, 0.8095, 0.4386], ["O", 0.1875, 0.2953, 0.409], ["O", 0.9459, 0.6607, 0.7577], ["Zr", 0.1874, 0.5381, 0.6494], ["Zr", 0.2043, 0.0834, 0.6369], ["H", 0.0701, 0.5225, 0.3138], ["H", 0.3706, 0.1739, 0.1917], ["H", 0.7565, 0.1389, 0.2479], ["H", 0.3395, 0.6384, 0.2735], ["H", 0.1078, 0.9125, 0.8618], ["H", 0.561, 0.4741, 0.9252], ["H", 0.4016, 0.397, 0.9094], ["H", 0.8645, 0.6745, 0.8424]]}, "structure_after_r2scan": {"lattice_angstrom": [[10.97, 0.0, 0.0], [-5.485, 9.5, 0.0], [0.0, 0.0, 25.747]], "sites_fractional": [["W", 0.1279, 0.634, 0.0519], ["S", 0.7948, 0.3003, 0.991], ["S", 0.795, 0.3002, 0.1131], ["W", 0.2945, 0.9671, 0.052], ["S", 0.961, 0.6337, 0.991], ["S", 0.9617, 0.6339, 0.1131], ["W", 0.1272, 0.1337, 0.0524], ["S", 0.7944, 0.8007, 0.991], ["S", 0.7944, 0.8005, 0.1132], ["W", 0.2945, 0.4676, 0.0518], ["S", 0.9607, 0.133, 0.9913], ["S", 0.9609, 0.1339, 0.1133], ["W", 0.4613, 0.8008, 0.052], ["S", 0.1276, 0.4671, 0.9908], ["S", 0.128, 0.4674, 0.1128], ["W", 0.4603, 0.3001, 0.0525], ["S", 0.1273, 0.9671, 0.9912], ["S", 0.1276, 0.9667, 0.113], ["W", 0.6277, 0.6345, 0.0522], ["S", 0.2928, 0.2991, 0.9916], ["S", 0.2939, 0.3017, 0.1131], ["W", 0.7945, 0.9671, 0.0522], ["S", 0.4615, 0.6347, 0.991], ["S", 0.4608, 0.634, 0.113], ["W", 0.6279, 0.134, 0.0521], ["S", 0.2947, 0.8008, 0.9909], ["S", 0.2944, 0.8004, 0.1129], ["W", 0.7954, 0.467, 0.0523], ["S", 0.4611, 0.1342, 0.9912], ["S", 0.461, 0.1336, 0.1132], ["W", 0.9606, 0.8, 0.0521], ["S", 0.6286, 0.4671, 0.9922], ["S", 0.6279, 0.4674, 0.1131], ["W", 0.9613, 0.3003, 0.0519], ["S", 0.6282, 0.9676, 0.991], ["S", 0.6277, 0.9673, 0.1131], ["O", 0.1603, 0.7659, 0.3918], ["Al", 0.7019, 0.0804, 0.7408], ["O", 0.0265, 0.3689, 0.6706], ["O", 0.3382, 0.7453, 0.6121], ["Zr", 0.2305, 0.4241, 0.3379], ["O", 0.8167, 0.1144, 0.6844], ["O", 0.0702, 0.5923, 0.4872], ["Zr", 0.9957, 0.3516, 0.8178], ["O", 0.3788, 0.0132, 0.4213], ["Zr", 0.5959, 0.5673, 0.822], ["O", 0.2787, 0.1728, 0.2229], ["O", 0.8881, 0.9286, 0.4702], ["Al", 0.1201, 0.6858, 0.7678], ["O", 0.325, 0.5192, 0.5894], ["O", 0.0918, 0.5465, 0.5834], ["Zr", 0.3677, 0.2641, 0.4041], ["O", 0.155, 0.6675, 0.7009], ["O", 0.7281, 0.2606, 0.7284], ["Al", 0.4933, 0.6848, 0.6036], ["O", 0.4686, 0.476, 0.4182], ["O", 0.2977, 0.5527, 0.2767], ["O", 0.8605, 0.5038, 0.6779], ["O", 0.3491, 0.1115, 0.7705], ["O", 0.5298, 0.1628, 0.519], ["Zr", 0.3206, 0.0367, 0.5265], ["O", 0.8412, 0.9526, 0.561], ["Al", 0.6111, 0.873, 0.8138], ["O", 0.1685, 0.0626, 0.3916], ["Zr", 0.8819, 0.2325, 0.3505], ["O", 0.7817, 0.3634, 0.4995], ["O", 0.8761, 0.2472, 0.5785], ["O", 0.3553, 0.2764, 0.593], ["O", 0.7677, 0.6205, 0.8623], ["O", 0.1274, 0.3577, 0.7615], ["O", 0.0481, 0.1409, 0.6312], ["O", 0.0521, 0.2719, 0.3103], ["O", 0.6336, 0.1214, 0.6118], ["O", 0.8693, 0.8105, 0.6742], ["O", 0.1494, 0.9346, 0.6951], ["O", 0.1577, 0.5769, 0.8077], ["O", 0.6337, 0.6963, 0.4586], ["Zr", 0.0561, 0.1177, 0.444], ["O", 0.6519, 0.112, 0.3741], ["Zr", 0.5662, 0.4185, 0.6052], ["O", 0.7546, 0.9073, 0.853], ["O", 0.8357, 0.5941, 0.4132], ["Zr", 0.3083, 0.3685, 0.5271], ["O", 0.3165, 0.8557, 0.5175], ["Zr", 0.7765, 0.462, 0.7533], ["O", 0.7359, 0.1468, 0.2829], ["O", 0.6803, 0.899, 0.7496], ["Al", 0.565, 0.0744, 0.3137], ["O", 0.332, 0.6185, 0.3839], ["O", 0.4495, 0.8941, 0.3171], ["O", 0.5937, 0.3863, 0.7952], ["O", 0.8253, 0.6408, 0.5166], ["Al", 0.1571, 0.977, 0.7653], ["Zr", 0.9431, 0.0435, 0.8298], ["O", 0.7069, 0.0869, 0.4964], ["O", 0.5291, 0.4555, 0.5282], ["O", 0.5951, 0.6075, 0.6285], ["Al", 0.702, 0.2081, 0.5489], ["O", 0.0847, 0.2194, 0.521], ["O", 0.2381, 0.8603, 0.7841], ["Zr", 0.6556, 0.2029, 0.4434], ["Al", 0.4163, 0.9915, 0.773], ["O", 0.0463, 0.4871, 0.3452], ["Zr", 0.0234, 0.1908, 0.7069], ["O", 0.5815, 0.8318, 0.6474], ["Zr", 0.4757, 0.9491, 0.6386], ["O", 0.7336, 0.3836, 0.5928], ["Zr", 0.6838, 0.8898, 0.4941], ["O", 0.5034, 0.0006, 0.7137], ["O", 0.3233, 0.5434, 0.4883], ["O", 0.0227, 0.2258, 0.8675], ["O", 0.9859, 0.7195, 0.5936], ["O", 0.3018, 0.2053, 0.4815], ["O", 0.6644, 0.6168, 0.7487], ["O", 0.131, 0.0061, 0.5689], ["O", 0.5572, 0.9994, 0.8084], ["O", 0.5478, 0.3528, 0.6814], ["Al", 0.4504, 0.6269, 0.4357], ["O", 0.8569, 0.3443, 0.4081], ["Zr", 0.9171, 0.5297, 0.5458], ["O", 0.4903, 0.6899, 0.8174], ["Zr", 0.4234, 0.3061, 0.7417], ["Zr", 0.6828, 0.7618, 0.6941], ["Zr", 0.6618, 0.5288, 0.4597], ["O", 0.8664, 0.4246, 0.8142], ["O", 0.5272, 0.7715, 0.5439], ["Al", 0.1912, 0.9282, 0.4182], ["O", 0.4661, 0.4386, 0.891], ["Zr", 0.9902, 0.5615, 0.4141], ["O", 0.1194, 0.9152, 0.48], ["Zr", 0.9541, 0.8555, 0.5336], ["Al", 0.955, 0.1391, 0.573], ["O", 0.245, 0.2344, 0.699], ["Zr", 0.816, 0.2954, 0.6528], ["Zr", 0.2695, 0.665, 0.5341], ["O", 0.3833, 0.4236, 0.7941], ["O", 0.909, 0.1176, 0.4006], ["O", 0.3494, 0.0233, 0.6096], ["O", 0.348, 0.3194, 0.3251], ["Zr", 0.3803, 0.8299, 0.3868], ["Zr", 0.9913, 0.7247, 0.6713], ["O", 0.0888, 0.9625, 0.8345], ["O", 0.4813, 0.1667, 0.2992], ["O", 0.0336, 0.0462, 0.7583], ["Al", 0.3678, 0.2168, 0.2798], ["O", 0.3649, 0.5842, 0.7002], ["O", 0.87, 0.1567, 0.7827], ["O", 0.5719, 0.3229, 0.4242], ["Zr", 0.3129, 0.5504, 0.7725], ["O", 0.5089, 0.8236, 0.4402], ["O", 0.1991, 0.3124, 0.4103], ["O", 0.9561, 0.6717, 0.7578], ["Zr", 0.1996, 0.5513, 0.6498], ["Zr", 0.216, 0.0959, 0.6374], ["H", 0.0828, 0.5425, 0.3139], ["H", 0.2768, 0.0989, 0.2024], ["H", 0.763, 0.1511, 0.2472], ["H", 0.3641, 0.6521, 0.2755], ["H", 0.1072, 0.9115, 0.8608], ["H", 0.5118, 0.4157, 0.9185], ["H", 0.3767, 0.3561, 0.883], ["H", 0.8296, 0.5818, 0.8633]]}, "definitions": "The barrier for holes is the channel's valence edge less the insulator's, and that for electrons is the insulator's conduction edge less the channel's. By our own rule, the glass's valence edge passes over one filled level for every 20 anions, which in oxides usually puts it 0.2 to 0.7 eV under the highest, and with nitrogen can put it further. Its conduction edge passes over up to as many empty levels that are spread over fewer than ten atoms.", "run_times": ["r²SCAN and HSE06 on the channel in our DFT code, 2 runs (3 to 12 atoms): 22 to 28 s each on 16 vCPUs (AMD EPYC, Intel Xeon).", "melt, quench and vibrations of the glass with PET-MAD, 6 runs (114 atoms): 1,701 to 1,749 s each on 4 vCPUs (AMD EPYC).", "r²SCAN relaxation of the glass in our DFT code, 6 runs (114 atoms): 88 to 669 s each on 16 vCPUs (AMD EPYC).", "levels of the glass in our DFT code, once with HSE06 and twice with dielectric-dependent PBE0, 6 runs (114 atoms): 209 to 320 s each on 16 vCPUs (AMD EPYC).", "melt and quench of the film with PET-MAD, 16 runs (126 atoms): 695 to 2,047 s each on 4 vCPUs (AMD EPYC, Intel Xeon).", "relaxation of the sheet on the film with PET-MAD and D3, 16 runs (162 atoms): 401 to 667 s each on 4 vCPUs (AMD EPYC).", "r²SCAN+rVV10 relaxation of the stack in our DFT code, 16 runs (162 atoms): 51 to 120 s each on 16 vCPUs (AMD EPYC, Intel Xeon)."]}